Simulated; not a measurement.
{"formula": "MgRh2Ga3", "space_group": "Cmmm", "property": "electric field gradients and quadrupole couplings", "method": {"name": "r²SCAN", "program": "dft", "known_error": "In our tests on 74 crystals, 83 quadrupole couplings of various elements lay typically 10% from the measured ones, and within 25% four times in five, though small ones can be far off."}, "notes": ["The gradients are for atoms at rest. Vzz is the tensor's principal value of largest size. A coupling is the size of eQVzz/h, for the isotope's tabulated quadrupole moment Q (Stone, IAEA, INDC(NDS)-0833, 2021). A site's number counts its element's sites in the structure's order."], "caution": "Some of these results are doubtful; see the notes after them.", "values": {"sites": {"Mg": {"Vzz_1e21_V_per_m2": 3.73, "asymmetry": 0.48, "isotope": "25Mg", "quadrupole_coupling_size_MHz": 18.0, "highest_NQR_line_MHz": 5.18}, "Rh": {"Vzz_1e21_V_per_m2": -4.9, "asymmetry": 0.01}, "Ga1": {"Vzz_1e21_V_per_m2": 17.4, "asymmetry": 0.5, "Vzz_axis": "along a", "isotope": "69Ga", "quadrupole_coupling_size_MHz": 72.1, "highest_NQR_line_MHz": 37.5}, "Ga2": {"Vzz_1e21_V_per_m2": 16.5, "asymmetry": 0.8, "Vzz_axis": "along b", "isotope": "69Ga", "quadrupole_coupling_size_MHz": 68.4, "highest_NQR_line_MHz": 37.6}}}, "structure": {"cell": {"a": 8.376, "b": 8.861, "c": 2.826}, "sites": [["Mg", "2a", 0, 0, 0], ["Rh", "4j", 0, 0.2648, 0.5], ["Ga", "2b", 0.5, 0, 0], ["Ga", "4e", 0.25, 0.25, 0]], "relaxed_in": "r²SCAN", "starting_structure": "a calculated one from the Alexandria database"}, "ground_state": {"method": "r²SCAN", "program": "dft", "energy_above_hull_meV_per_atom": 74, "magnetic_order": "none"}, "notes_on_the_results": {"notes": ["By Löwdin's projections, Ga1's p orbital along the axis of Vzz holds 0.47 electrons, and the two across it 0.78 each on average; Ga2's p orbital along the axis of Vzz holds 0.57 electrons, and the two across it 0.82 each on average. These counts move charge from anions to cations, so they compare only between sites with like neighbours, and to about 0.03 electron. In our tests such counts followed large changes of a gradient, but not always those of about 10%.", "At Mg and Rh, a coarser mesh of k-points may change the gradient by up to a quarter, or by 0.04 × 10²¹ V/m² where it is small.", "The remaining notes are on the crystal's structure and ground state.", "The crystal's relaxation began in space group Cmcm with 12 atoms in the primitive cell, and ended within 0.03 Å of the higher symmetry of space group Cmmm."]}, "run_times": {"this_property": ["r²SCAN single point with electric field gradients (6 atoms, 3,920 k-points): 18 s on 16 vCPUs (Intel Xeon).", "r²SCAN single point with electric field gradients (6 atoms, 1,782 k-points): 42 s on 4 vCPUs (Intel Xeon).", "r²SCAN single point (6 atoms, 832 k-points): 30 s on 4 vCPUs (Intel Xeon).", "Together these used 9.6 vCPU-minutes."]}}